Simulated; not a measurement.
{"formula": "Ag7Au3Al", "space_group": "P3m1", "property": "relaxed structure and formation energy", "method": {"name": "r²SCAN", "program": "dft", "known_error": "On alloys and other crystals with few anions or none in our tests, it missed measured formation enthalpies by 0.05 eV per atom and volumes by 1.5% on average. Its competing phases and elements may have used any of our builds. Put on one zero, their energies agreed within 0.13 meV per atom in nine of ten, but about one magnetic run in fifty ended in another state."}, "notes": ["A learned potential took the relaxation's first steps, and DFT finished it. No distortion of lower symmetry was looked for, except any that an order of spins or orbitals brings, so the crystal may be unstable against one.", "The values with spin–orbit coupling rest on a further run, with no atom moved. All the others leave it out.", "The hull is built from a list of measured and predicted phases of these elements, in the same method. Most of those were relaxed by a learned potential and then loosely by DFT, which in a few left the potential's cell as it was.", "In our tests the cohesive energies of 22 transition metals missed by 0.4 eV per atom on average, and a compound carries its elements' errors in proportion.", "The states at the Fermi level are averaged over about 0.1 eV.", "A label such as Ag1 counts that element's sites, in the structure's order.", "The formation energy is relative to fcc Ag, fcc Au and fcc Al.", "Our list of phases has no other structure of this formula, so none was compared."], "structure": {"cell": {"a": 5.74, "c": 6.966}, "sites": [["Ag", "1a", 0, 0, 0], ["Ag", "3d", 0.4993, 0.5007, 0.0081], ["Ag", "3d", 0.8314, 0.1686, 0.3392], ["Au", "3d", 0.1673, 0.8327, 0.6681], ["Al", "1b", "1/3", "2/3", 0.364]], "relaxed_in": "r²SCAN", "before_relaxation": {"source": "a calculated one from the Alexandria database", "space_group": "P3m1", "cell": {"a": 5.796, "c": 7.063}, "sites": [["Ag", "1a", 0, 0, 0], ["Ag", "3d", 0.4991, 0.5009, 0.0077], ["Ag", "3d", 0.8316, 0.1684, 0.3388], ["Au", "3d", 0.1676, 0.8324, 0.6672], ["Al", "1b", "1/3", "2/3", 0.3597]]}}, "values": {"formation_energy_eV_per_atom": -0.021, "energy_above_hull_meV_per_atom": 98, "cohesive_energy_eV_per_atom": 3.11, "band_gap_eV": 0.0, "states_at_fermi_level_per_eV_per_atom": 0.31, "unenhanced_sommerfeld_coefficient_mJ_per_K2_per_mol_of_atoms": 0.72, "density_g_per_cm3": 11.47, "volume_Å3_per_atom": 18.07, "magnetic_order": "none", "formation_energy_with_spin_orbit_eV_per_atom": -0.022, "band_gap_with_spin_orbit_eV": 0.0, "states_at_fermi_level_with_spin_orbit_per_eV_per_atom": 0.31, "dimensions_of_bonding": 3, "is_polar": true, "nearest_neighbours_Å": {"Au–Al": 2.69, "Ag–Au": 2.83, "Ag–Ag": 2.84}, "neighbours": {"Ag1": "3 Au at 2.85 Å and 9 Ag (6 at 2.87 and 3 at 2.90 Å) [cuboctahedron]", "Ag2": "8 Ag at 2.84 to 2.88 Å, 2 Au at 2.89 Å and 1 Al at 2.98 Å", "Ag3": "2 Au at 2.83 Å, 7 Ag (4 at 2.84 and 3 at 2.90 Å) and 2 Al at 2.88 Å", "Au": "1 Al at 2.69 Å, 5 Ag (2 at 2.83, 1 at 2.85 and 2 at 2.89 Å) and 4 Au (2 at 2.86 and 2 at 2.88 Å)", "Al": "3 Au at 2.69 Å and 9 Ag (6 at 2.88 and 3 at 2.98 Å) [cuboctahedron]"}, "lowest_mixture_of_other_formulas": [{"formula": "Ag3Au", "space_group": "Pm-3m", "share_of_atoms": 0.849, "formation_energy_eV_per_atom": -0.059, "structure_is_from": "the Materials Project"}, {"formula": "AuAl2", "space_group": "Fm-3m", "share_of_atoms": 0.118, "formation_energy_eV_per_atom": -0.483, "structure_is_from": "the Materials Project"}, {"formula": "Au7Al4", "space_group": "P2_1/m", "share_of_atoms": 0.033, "formation_energy_eV_per_atom": -0.349, "structure_is_from": "our own calculations"}], "energy_above_that_mixture_meV_per_atom": 98}, "notes_on_the_results": {"notes": ["No lower state came from starting with parallel spins."]}, "run_times": {"relaxation_and_ground_state": ["The learned potential PET-MAD, first guess at the structure, which DFT may not use (11 atoms): 14 s on 4 vCPUs (AMD EPYC).", "r²SCAN single point, 5 runs (11 atoms): from 15 s (144 k-points, light settings) to 39 s (525 k-points) on 4 vCPUs (Intel Xeon), summing to 1.9 min.", "r²SCAN relaxation, 2 runs (11 atoms): 7 s (243 k-points, 5 steps) and 19 s (525 k-points, 4 steps) on 16 vCPUs.", "r²SCAN single point with band energies (11 atoms, 288 k-points, bands at 131 k-points): 12 s on 16 vCPUs (AMD EPYC).", "r²SCAN single point with density of states (11 atoms, 5×5×5 k-mesh, 10×10×10 k-mesh for the density of states): 8 s on 16 vCPUs (AMD EPYC).", "r²SCAN+SOC single point with density of states (11 atoms, 5×5×5 k-mesh, 10×10×10 k-mesh for the density of states): 38 s on 16 vCPUs (Intel Xeon).", "Together these used 31 vCPU-minutes."]}}